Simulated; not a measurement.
{"formula": "K3LaSm2S6", "space_group": "C2/m", "property": "refractive index and optical absorption", "method": {"name": "r²SCAN+rVV10 by independent particles, moved to HSE06's gap, without excitons, local fields, phonons or spin–orbit coupling", "program": "our DFT code", "known_error": "We have no test with 4f electrons held in the core, and in our tests on 54 other crystals with direct gaps over 1.2 eV, it missed the refractive index measured below the gap by 3% on average."}, "notes": ["The 4f electrons of Sm are held in the core, so every transition from or to them is missing, and the real crystal can absorb light below these onsets. r²SCAN+rVV10 misplaces the f levels of La, so the transitions from or to them are unreliable.", "The onsets share the error of HSE06's gap. In our tests on six semiconductors with 4f electrons in the core, HSE06's gap was narrower than the measured one, mostly an edge of absorption, by 0.35 eV on average and by up to 0.6.", "Coordinates of k are in the reciprocal axes of the conventional cell.", "The remaining notes are on the crystal's structure and ground state.", "Sm is calculated as trivalent, with its 4f electrons held in the core, so their moment and levels are left out. Its PAW file is pslibrary's, regenerated with an added f projector that was set by agreement with VASP.", "Sm's empty 4f level may really lie below the conduction band, and narrow the gap.", "The gap in r²SCAN+rVV10 is usually too narrow, unless a real 4f level lies inside it."], "values": {"refractive_index_at_long_wavelengths": 2.16, "electronic_permittivity": 4.66, "refractive_index_at_589_nm": 2.26, "refractive_index_at_589_nm_by_polarisation": {"perpendicular to the ab plane": 2.17, "along a": 2.31, "along b": 2.31}, "birefringence_at_long_wavelengths": 0.115, "birefringence_at_589_nm": 0.144, "abbe_number": 14, "onset_of_direct_absorption_at_1_per_μm_eV": 3.69, "onset_above_band_gap_eV": 0.42, "onset_of_direct_absorption_at_10_per_μm_eV": 3.81, "direct_absorption_at_589_nm_per_μm": 0, "efficiency_of_an_ideal_solar_cell_0.5_μm_thick_by_direct_absorption_percent": 0.6}, "structure": {"cell": {"a": 7.212, "b": 12.493, "c": 7.66, "beta": 108.3}, "sites": [["K", "2a", 0, 0, 0], ["K", "4g", 0, 0.3341, 0], ["La", "2d", 0, 0.5, 0.5], ["Sm", "4h", 0, 0.1668, 0.5], ["S", "4i", 0.2291, 0, 0.7095], ["S", "8j", 0.2402, 0.3297, 0.7095]], "relaxed_in": "r²SCAN+rVV10", "starting_structure": "a calculated one from the Alexandria database"}, "ground_state": {"method": "r²SCAN+rVV10", "program": "our DFT code", "energy_above_hull_meV_per_atom": 2, "magnetic_order_without_4f_moments": "none"}, "notes_on_the_results": {"notes": ["Every transition is moved up by 0.60 eV, which makes the least direct gap 3.55 eV, as in HSE06. The band gap in HSE06 is 3.27 eV, and without phonons nothing is absorbed between the two.", "The transition across r²SCAN+rVV10's least direct gap, at a point near k = (0, 0.95, 0), is forbidden or nearly so: its Kane energy 2|p|²/m is under 0.01 eV. The first transition at that point whose mean Kane energy is 1 eV or more lies 0.17 eV higher.", "The polarisations' onsets lie close together: their spread, from where one reaches 1 per μm to where all do, is 0.07 eV.", "Up to 11 eV, the mean ε₂, smoothed by 0.1 eV, has peaks of 6.2 at 4.5 eV, 4.3 at 5.2 eV, 7.8 at 7.4 eV and 6.9 at 8.1 eV."]}, "run_times": {"this_property": ["Our DFT code, HSE06 single point with band energies (12 atoms, 30 k-points, bands at 5 k-points): 2.0 min on 16 vCPUs (Intel Xeon).", "Our DFT code, r²SCAN+rVV10 single point with independent-particle optics (12 atoms, 60 k-points, 30-point k-mesh for the optics, 129 bands, k·p interpolation between the k-points): 2.8 min on 4 vCPUs (Intel Xeon).", "Our DFT code, r²SCAN+rVV10 single point with independent-particle optics (12 atoms, 60 k-points, 1 k-point for the optics, 48 empty bands): 78 s on 4 vCPUs (Intel Xeon).", "Together these used 49 vCPU-minutes."]}}